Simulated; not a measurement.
{"formula": "FeRhPt2", "space_group": "Cmmm", "property": "plasma frequency and Fermi velocity", "method": {"name": "r²SCAN", "program": "The DFT code and BoltzTraP2 26.3.1", "known_error": "In our tests on 28 metals, its plasma frequencies missed the measured ones by 13% in the median and were mostly too high, most of all in the magnets Fe and FeSn, at 1.7 and 2.6 times the measured."}, "notes": ["BoltzTraP2 interpolated the bands from 1458 irreducible k-points. The sums over the Fermi surface are at 300 K, without spin–orbit coupling. The plasma frequency is Drude's, unscreened. All electrons are taken to have one mean free path λ, which isn't calculated. Correlations that make electrons heavier are left out.", "These are the figures of the magnetic order that is given, and can change much with that order.", "The remaining notes are on the crystal's structure and ground state.", "r²SCAN puts the magnetic metals Cr, Fe and Co too low in energy beside many of their compounds, so one that has been made can seem unstable, most of all where that element is among its competing phases.", "r²SCAN can give a metal moments that are too large, or that the real one lacks, and can choose the wrong order."], "values": {"plasma_frequency_eV": 6.48, "rms_fermi_velocity_1e5_m_per_s": 5.26, "resistivity_times_mean_free_path_1e-16_ohm_m2": 6.89, "lowest_plasma_frequency_eV": 5.9, "highest_plasma_frequency_eV": 7.37, "resistivity_times_mean_free_path_along_best_axis_1e-16_ohm_m2": 5.18, "resistivity_times_mean_free_path_along_worst_axis_1e-16_ohm_m2": 8.32, "spin_polarisation_of_current_percent": 18}, "structure": {"cell": {"a": 5.424, "b": 7.738, "c": 2.726}, "sites": [["Fe", "2a", 0, 0, 0], ["Rh", "2b", 0.5, 0, 0], ["Pt", "4f", 0.25, 0.25, 0.5]], "relaxed_in": "r²SCAN", "starting_structure": "a calculated one from the Alexandria database"}, "ground_state": {"method": "r²SCAN", "program": "dft", "energy_above_hull_meV_per_atom": 39, "magnetic_order": "ferromagnetic"}, "notes_on_the_results": {"notes": ["The plasma frequency is 7.37 eV along c, 6.06 along b and 5.90 along a, with a root mean square of 6.48.", "The resistivity times λ is 5.18 × 10⁻¹⁶ Ω m² along c, 8.20 along b and 8.32 along a, with a harmonic mean of 6.89.", "The mean plasma frequency is 4.98 eV for the majority spin and 4.14 eV for the minority spin, which add in squares. In these sums the two spins have 0.39 and 0.44 states per eV and atom, with root-mean-square velocities of 5.93 and 4.60 × 10⁵ m/s. With one relaxation time, the current's spin polarisation is 18%, in favour of the majority spin.", "The remaining notes are on the crystal's structure and ground state.", "The crystal lies 39 meV per atom above another structure of this formula, one from OQMD in space group P4/mmm."]}, "run_times": {"this_property": ["r²SCAN single point with band energies, 6 runs (4 atoms, 3,456 k-points, spin-polarised): from 15 s (bands at 553 k-points) to 21 s (bands at 729 k-points) on 16 vCPUs (AMD EPYC), summing to 1.8 min.", "BoltzTraP2, band interpolation and Boltzmann transport, 3 runs (4 atoms): from 26 s (15 bands, 230 irreducible k-points) to 46 s (17 bands, 1,458 irreducible k-points) on 4 vCPUs (Intel Xeon), summing to 1.7 min.", "Together these used 35 vCPU-minutes."]}}